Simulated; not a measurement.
{"series": "Wet etching by HF, with 3 further water molecules: Si–CH₃, with OH or OSiH₃ on the centre", "what_changes": "the number of OSiH₃ groups on the centre", "about": "These values are gathered from the members' own records, and the series may have further members that aren't given here. A pair of members is compared in the methods that have both. The methods disagree on it if two put it in opposite orders, each by more than any stated margin, and it's otherwise too close to tell if one is within that margin. Signs are counted likewise. A percentage is null where the mean size is within the margin. Agreement between methods doesn't show that they're right.", "quantities": [{"quantity": "the free-energy barrier at 25 °C, in kJ/mol, as the largest rise from the separate reactants, their complex or an intermediate", "methods_and_checks": ["Each cluster is a free molecule, whose name gives the bond that breaks after a dash, or as atoms 1 and 2 of its SMILES, and one step's rate isn't a film's etch rate. The functionals' values are def2-TZVPD single points by PySCF 2.15.1, in SMD water unless another continuum is named, on B3LYP-D4's structures, which a learned potential proposed, and with B3LYP-D4's vibrations. Any CCSD(T) is Psi4 1.11's DLPNO, with MP2's correction to the basis limit and ωB97M-V's solvation. The separate reactants are the cluster alone, and the etchant with its waters, each at 1 mol/L but for water, which is pure. Every method's barrier is along the path whose top is the lowest found by ωB97M-V, though it may start from a minimum beside that path, and every method's highest free energy is on that same path, which needn't be the lowest by the other methods. These calculations missed their check against measurements. ωB97M-V's barriers are 13 kJ/mol (17%) off on average for molecules in water, and order 49 of 53 clearly different pairs rightly, but its differences are about as far off as the measured ones are large. Against films' etch rates it's 27 kJ/mol (30%) off for Si, Ge and their compounds, and 44 (54%) too low for metals' oxides. It orders only 24 of 35 clear pairs of films rightly, and wrongly makes nitride faster than silica in dilute HF, and Ge slower than Si in H₂O₂."], "members": [{"member": "Si(OH)₃–CH₃", "note": "Associative.", "ωB97M-V": 161.0, "PBE0-D3(BJ)": 159.4, "r²SCAN-D4": 145.7, "LC-ωPBE-D3(BJ)": 165.0, "CCSD(T)": 170.2, "ωB97M-V in C-PCM": 165.1}, {"member": "Si(OSiH₃)(OH)₂–CH₃", "note": "Associative.", "ωB97M-V": 162.5, "PBE0-D3(BJ)": 161.4, "r²SCAN-D4": 146.2, "LC-ωPBE-D3(BJ)": 164.0, "CCSD(T)": 172.4, "ωB97M-V in C-PCM": 170.2}, {"member": "Si(OSiH₃)₂(OH)–CH₃", "note": "Associative.", "ωB97M-V": 171.7, "PBE0-D3(BJ)": 169.5, "r²SCAN-D4": 153.3, "LC-ωPBE-D3(BJ)": 174.4, "ωB97M-V in C-PCM": 175.9}, {"member": "Si(OSiH₃)₃–CH₃", "note": "Direct.", "ωB97M-V": 174.9, "PBE0-D3(BJ)": 176.0, "r²SCAN-D4": 158.5, "LC-ωPBE-D3(BJ)": 178.4, "CCSD(T)": 187.1, "ωB97M-V in C-PCM": 182.0}], "agreement": {"margin": 4.0, "all methods": {"on_each_member's_sign": {"agree": 4, "disagree": 0}, "on_each_pair's_order": {"agree": 4, "disagree": 0, "too_close_to_tell": 2}}, "PBE0-D3(BJ) against ωB97M-V": {"on_each_member's_sign": {"agree": 4, "disagree": 0}, "on_each_pair's_order": {"agree": 4, "disagree": 0, "too_close_to_tell": 2}, "mean_difference": -0.95, "mean_absolute_difference_as_percent_of_the_mean_size": 0.9, "mean_absolute_difference_in_changes_between_members_as_percent_of_their_mean_size": 20.4}, "r²SCAN-D4 against ωB97M-V": {"on_each_member's_sign": {"agree": 4, "disagree": 0}, "on_each_pair's_order": {"agree": 4, "disagree": 0, "too_close_to_tell": 2}, "mean_difference": -16.6, "mean_absolute_difference_as_percent_of_the_mean_size": 9.9, "mean_absolute_difference_in_changes_between_members_as_percent_of_their_mean_size": 18.5}, "LC-ωPBE-D3(BJ) against ωB97M-V": {"on_each_member's_sign": {"agree": 4, "disagree": 0}, "on_each_pair's_order": {"agree": 4, "disagree": 0, "too_close_to_tell": 2}, "mean_difference": 2.93, "mean_absolute_difference_as_percent_of_the_mean_size": 1.7, "mean_absolute_difference_in_changes_between_members_as_percent_of_their_mean_size": 16.3}, "ωB97M-V in C-PCM against ωB97M-V": {"on_each_member's_sign": {"agree": 4, "disagree": 0}, "on_each_pair's_order": {"agree": 4, "disagree": 0, "too_close_to_tell": 2}, "mean_difference": 5.77, "mean_absolute_difference_as_percent_of_the_mean_size": 3.4, "mean_absolute_difference_in_changes_between_members_as_percent_of_their_mean_size": 26.9}, "CCSD(T) against ωB97M-V": {"on_each_member's_sign": {"agree": 3, "disagree": 0}, "on_each_pair's_order": {"agree": 2, "disagree": 0, "too_close_to_tell": 1}, "mean_difference": 10.4, "mean_absolute_difference_as_percent_of_the_mean_size": 6.3, "mean_absolute_difference_in_changes_between_members_as_percent_of_their_mean_size": 21.6}}}, {"quantity": "the path's highest free energy above the separate reactants at 25 °C, in kJ/mol", "methods_and_checks": ["Each cluster is a free molecule, whose name gives the bond that breaks after a dash, or as atoms 1 and 2 of its SMILES, and one step's rate isn't a film's etch rate. The functionals' values are def2-TZVPD single points by PySCF 2.15.1, in SMD water unless another continuum is named, on B3LYP-D4's structures, which a learned potential proposed, and with B3LYP-D4's vibrations. Any CCSD(T) is Psi4 1.11's DLPNO, with MP2's correction to the basis limit and ωB97M-V's solvation. The separate reactants are the cluster alone, and the etchant with its waters, each at 1 mol/L but for water, which is pure. Every method's barrier is along the path whose top is the lowest found by ωB97M-V, though it may start from a minimum beside that path, and every method's highest free energy is on that same path, which needn't be the lowest by the other methods. These calculations missed their check against measurements. ωB97M-V's barriers are 13 kJ/mol (17%) off on average for molecules in water, and order 49 of 53 clearly different pairs rightly, but its differences are about as far off as the measured ones are large. Against films' etch rates it's 27 kJ/mol (30%) off for Si, Ge and their compounds, and 44 (54%) too low for metals' oxides. It orders only 24 of 35 clear pairs of films rightly, and wrongly makes nitride faster than silica in dilute HF, and Ge slower than Si in H₂O₂."], "members": [{"member": "Si(OH)₃–CH₃", "ωB97M-V": 161.0, "PBE0-D3(BJ)": 159.4, "r²SCAN-D4": 145.7, "LC-ωPBE-D3(BJ)": 165.0, "CCSD(T)": 170.2, "ωB97M-V in C-PCM": 165.1}, {"member": "Si(OSiH₃)(OH)₂–CH₃", "ωB97M-V": 162.5, "PBE0-D3(BJ)": 161.4, "r²SCAN-D4": 146.2, "LC-ωPBE-D3(BJ)": 164.0, "CCSD(T)": 172.4, "ωB97M-V in C-PCM": 170.2}, {"member": "Si(OSiH₃)₂(OH)–CH₃", "ωB97M-V": 171.7, "PBE0-D3(BJ)": 169.5, "r²SCAN-D4": 153.3, "LC-ωPBE-D3(BJ)": 174.4, "ωB97M-V in C-PCM": 175.9}, {"member": "Si(OSiH₃)₃–CH₃", "ωB97M-V": 174.9, "PBE0-D3(BJ)": 176.0, "r²SCAN-D4": 158.5, "LC-ωPBE-D3(BJ)": 178.4, "CCSD(T)": 187.1, "ωB97M-V in C-PCM": 182.0}], "agreement": {"margin": 4.0, "all methods": {"on_each_member's_sign": {"agree": 4, "disagree": 0}, "on_each_pair's_order": {"agree": 4, "disagree": 0, "too_close_to_tell": 2}}, "PBE0-D3(BJ) against ωB97M-V": {"on_each_member's_sign": {"agree": 4, "disagree": 0}, "on_each_pair's_order": {"agree": 4, "disagree": 0, "too_close_to_tell": 2}, "mean_difference": -0.95, "mean_absolute_difference_as_percent_of_the_mean_size": 0.9, "mean_absolute_difference_in_changes_between_members_as_percent_of_their_mean_size": 20.4}, "r²SCAN-D4 against ωB97M-V": {"on_each_member's_sign": {"agree": 4, "disagree": 0}, "on_each_pair's_order": {"agree": 4, "disagree": 0, "too_close_to_tell": 2}, "mean_difference": -16.6, "mean_absolute_difference_as_percent_of_the_mean_size": 9.9, "mean_absolute_difference_in_changes_between_members_as_percent_of_their_mean_size": 18.5}, "LC-ωPBE-D3(BJ) against ωB97M-V": {"on_each_member's_sign": {"agree": 4, "disagree": 0}, "on_each_pair's_order": {"agree": 4, "disagree": 0, "too_close_to_tell": 2}, "mean_difference": 2.93, "mean_absolute_difference_as_percent_of_the_mean_size": 1.7, "mean_absolute_difference_in_changes_between_members_as_percent_of_their_mean_size": 16.3}, "ωB97M-V in C-PCM against ωB97M-V": {"on_each_member's_sign": {"agree": 4, "disagree": 0}, "on_each_pair's_order": {"agree": 4, "disagree": 0, "too_close_to_tell": 2}, "mean_difference": 5.77, "mean_absolute_difference_as_percent_of_the_mean_size": 3.4, "mean_absolute_difference_in_changes_between_members_as_percent_of_their_mean_size": 26.9}, "CCSD(T) against ωB97M-V": {"on_each_member's_sign": {"agree": 3, "disagree": 0}, "on_each_pair's_order": {"agree": 2, "disagree": 0, "too_close_to_tell": 1}, "mean_difference": 10.4, "mean_absolute_difference_as_percent_of_the_mean_size": 6.3, "mean_absolute_difference_in_changes_between_members_as_percent_of_their_mean_size": 21.6}}}, {"quantity": "the free energy of the whole reaction with the neutral reagent, between separate molecules with no explicit water at 25 °C, in kJ/mol", "methods_and_checks": ["Each cluster is a free molecule, whose name gives the bond that breaks after a dash, or as atoms 1 and 2 of its SMILES, and one step's rate isn't a film's etch rate. The functionals' values are def2-TZVPD single points by PySCF 2.15.1, in SMD water unless another continuum is named, on B3LYP-D4's structures, which a learned potential proposed, and with B3LYP-D4's vibrations. Any CCSD(T) is Psi4 1.11's DLPNO, with MP2's correction to the basis limit and ωB97M-V's solvation. The separate reactants are the cluster alone, and the etchant with its waters, each at 1 mol/L but for water, which is pure.", "Against eight measured equilibria, ωB97M-V's net reactions are 28 kJ/mol (109%) too favourable for the four in which HF replaces a borate's OH, and 6 (47%) off on average for the rest.", "Against the NBS tables (Wagman et al., J. Phys. Chem. Ref. Data 11, Suppl. 2, 1982), ωB97M-V in SMD hydrates a lone HF 14 kJ/mol (43%) too weakly, and a water 4 kJ/mol (16%) too strongly, which by itself makes the side with HF too high."], "members": [{"member": "Si(OH)₃–CH₃", "ωB97M-V": -133.4, "PBE0-D3(BJ)": -126.5, "r²SCAN-D4": -139.9, "LC-ωPBE-D3(BJ)": -127.5, "CCSD(T)": -135.2, "ωB97M-V in C-PCM": -139.3}, {"member": "Si(OSiH₃)(OH)₂–CH₃", "ωB97M-V": -132.0, "PBE0-D3(BJ)": -125.2, "r²SCAN-D4": -138.4, "LC-ωPBE-D3(BJ)": -126.3, "CCSD(T)": -134.4, "ωB97M-V in C-PCM": -138.0}, {"member": "Si(OSiH₃)₂(OH)–CH₃", "ωB97M-V": -127.1, "PBE0-D3(BJ)": -120.1, "r²SCAN-D4": -133.5, "LC-ωPBE-D3(BJ)": -120.8, "CCSD(T)": -130.2, "ωB97M-V in C-PCM": -133.3}, {"member": "Si(OSiH₃)₃–CH₃", "ωB97M-V": -127.2, "PBE0-D3(BJ)": -119.4, "r²SCAN-D4": -133.6, "LC-ωPBE-D3(BJ)": -120.0, "CCSD(T)": -130.6, "ωB97M-V in C-PCM": -133.4}], "agreement": {"margin": 4.0, "all methods": {"on_each_member's_sign": {"agree": 4, "disagree": 0}, "on_each_pair's_order": {"agree": 3, "disagree": 0, "too_close_to_tell": 3}}, "PBE0-D3(BJ) against ωB97M-V": {"on_each_member's_sign": {"agree": 4, "disagree": 0}, "on_each_pair's_order": {"agree": 4, "disagree": 0, "too_close_to_tell": 2}, "mean_difference": 7.12, "mean_absolute_difference_as_percent_of_the_mean_size": 5.5, "mean_absolute_difference_in_changes_between_members_as_percent_of_their_mean_size": null}, "r²SCAN-D4 against ωB97M-V": {"on_each_member's_sign": {"agree": 4, "disagree": 0}, "on_each_pair's_order": {"agree": 4, "disagree": 0, "too_close_to_tell": 2}, "mean_difference": -6.43, "mean_absolute_difference_as_percent_of_the_mean_size": 4.9, "mean_absolute_difference_in_changes_between_members_as_percent_of_their_mean_size": null}, "LC-ωPBE-D3(BJ) against ωB97M-V": {"on_each_member's_sign": {"agree": 4, "disagree": 0}, "on_each_pair's_order": {"agree": 4, "disagree": 0, "too_close_to_tell": 2}, "mean_difference": 6.28, "mean_absolute_difference_as_percent_of_the_mean_size": 4.8, "mean_absolute_difference_in_changes_between_members_as_percent_of_their_mean_size": null}, "CCSD(T) against ωB97M-V": {"on_each_member's_sign": {"agree": 4, "disagree": 0}, "on_each_pair's_order": {"agree": 3, "disagree": 0, "too_close_to_tell": 3}, "mean_difference": -2.67, "mean_absolute_difference_as_percent_of_the_mean_size": 2.1, "mean_absolute_difference_in_changes_between_members_as_percent_of_their_mean_size": null}, "ωB97M-V in C-PCM against ωB97M-V": {"on_each_member's_sign": {"agree": 4, "disagree": 0}, "on_each_pair's_order": {"agree": 4, "disagree": 0, "too_close_to_tell": 2}, "mean_difference": -6.08, "mean_absolute_difference_as_percent_of_the_mean_size": 4.7, "mean_absolute_difference_in_changes_between_members_as_percent_of_their_mean_size": null}}}]}